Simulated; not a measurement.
{"formula": "Hg3(BO3)2", "space_group": "R-3c", "property": "pair of antisites", "of": {"defect": "B and Hg on each other's sites", "ends_as": "another defect, in which an exchanged atom lies far from the site that it was given", "charge": 0}, "method": {"name": "r²SCAN+rVV10 supercell, relaxed in a fixed cell", "program": "dft", "known_error": "It wasn't checked against measurement; in our tests larger cells changed it by up to 0.52 eV, and may change it by more where the two atoms aren't neighbours or leave their sites."}, "notes": ["Two nearby atoms of unlike elements, from among B and Hg, were exchanged in a supercell of 88 atoms that repeats every 11.2 Å, and all atoms were relaxed in the fixed cell.", "Only the neutral defect was calculated, though in a crystal with a gap a charged one may cost less.", "The values leave out spin–orbit coupling.", "The remaining notes are on the crystal's structure and ground state.", "The gap in r²SCAN+rVV10 is typically 20 to 30% too narrow, by our tests."], "caution": "Some of these results are doubtful; see the notes after them.", "structure": {"cell": {"a": 8.983, "c": 12.519}, "sites": [["Hg", "18e", 0.358, 0, 0.25], ["B", "12c", 0, 0, 0.1149], ["O", "36f", 0.0768, 0.1761, 0.3855]], "relaxed_in": "r²SCAN+rVV10", "starting_structure": "a measured one from the Crystallography Open Database"}, "values": {"energy_to_exchange_two_nearby_atoms_eV": 3.01}, "ground_state": {"method": "r²SCAN+rVV10", "program": "dft", "energy_above_hull_meV_per_atom": 0, "magnetic_order": "none"}, "notes_on_the_results": {"notes": ["The pair is B–Hg (2.92 Å), whose exchange takes 3.01 eV.", "The exchanged Hg ends 0.8 Å and the exchanged B ends 1.3 Å from the site that it was given, so the energy is that of what the swap turns into, and not of a plain pair of antisites. The distances that shorten by 0.4 Å or more, to under 3.6 Å, are 2 B–O from 2.03 to 1.33 Å, 1 B–O from 2.67 to 1.46 Å, 1 Hg–O from 3.00 to 2.43 Å, 1 Hg–Hg from 3.81 to 3.30 Å, 1 B–Hg from 3.85 to 2.93 Å, 1 B–B from 3.63 to 2.67 Å and 14 more, which may include new bonds. In all, 1 B, 1 Hg and 2 O move by 0.7 to 1.7 Å.", "The crystal's gap in r²SCAN+rVV10 is 2.93 eV, and the swap leaves 4.0 electrons in it, about 0.8 eV above the valence band. Further filled levels lie up to about 0.1 eV above the valence band.", "A learned potential (PET-OMat) gave DFT its first guess, and found no other low minimum by pushing the atoms around this pair, leaving aside any in which it goes back.", "The remaining notes are on the crystal's structure and ground state.", "Learned potentials relaxed some other structures of this formula and put them higher, and DFT didn't calculate them, so one may still be lower."]}, "run_times": {"this_property": ["The learned potential PET-OMat, relaxations of a supercell with an antisite pair (88 atoms, 1 defect position): 5.1 min on 16 vCPUs (AMD EPYC).", "r²SCAN+rVV10 relaxation in a fixed cell, 2 runs (88 atoms, 2×2×2 k-mesh): 46 s (6 steps) and 65 s (7 steps) on 16 vCPUs (Intel Xeon).", "r²SCAN+rVV10 single point, 3 runs (88 atoms): from 72 s to 1.7 min (both of those: 2×2×2 k-mesh, spin-polarised) on 16 vCPUs (Intel Xeon), summing to 4.2 min.", "r²SCAN+rVV10 single point, 2 runs (22 atoms): 22 s (32 k-points) and 38 s (108 k-points) on 4 vCPUs (Intel Xeon).", "Together these used 3.0 vCPU-hours.", "Its runs, timed or not, include those on the perfect crystal."]}}